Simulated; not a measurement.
{"formula": "Mg2SiSe4", "space_group": "Pnma", "property": "point defect", "of": {"defect": "interstitial H"}, "method": {"name": "DD-RSH-CAM supercell at one k-point, with the atoms held where r²SCAN left them after a search in PBEsol, and corrected for its size", "program": "VASP 6.6.1, with our DFT code for the band gap and the permittivities, and pydefect 0.10.1 for the correction", "known_error": "Hydrogen's levels were 0.13 eV from measured ones on average in eight semiconductors, though in wide gaps it came out deep where a shallow state is also seen."}, "notes": ["Charges from +1 to −3 were calculated, in a supercell of 56 atoms whose images lie 10.0 Å apart. There, at one mean-value k-point, away from Γ, VASP relaxed 17 defect structures with PBEsol, and then, with r²SCAN, the best at each charge that the defect held. A relaxation stops, often at its first step in the second functional, once it is predicted to gain under 4 meV more in the first or 8 meV in the second, and that gain is counted. One that runs out of steps may have up to 50 meV left. The size correction (after Kumagai and Oba) uses a static permittivity of 9.4 to 10.7 by axis.", "Only its likeliest places were calculated, so a lower one may have been missed. Only the nearest neighbours are listed, so longer bonds may be left out.", "The remaining notes are on the crystal's structure and ground state.", "The gap in r²SCAN is typically 20 to 30% too narrow, by our tests."], "values": {"host_band_gap_eV": 3.57, "stable_charges": [1, -1], "transition_levels": [{"charges": "+1/-1", "above_valence_band_eV": 2.05, "below_conduction_band_eV": 1.52}]}, "structure": {"cell": {"a": 13.405, "b": 7.831, "c": 6.254}, "sites": [["Mg", "4a", 0, 0, 0], ["Mg", "4c", 0.2318, 0.25, 0.4939], ["Si", "4c", 0.4111, 0.25, 0.9045], ["Se", "4c", 0.0677, 0.25, 0.7431], ["Se", "4c", 0.4076, 0.25, 0.2646], ["Se", "8d", 0.1673, 0.5212, 0.2491]], "relaxed_in": "r²SCAN", "starting_structure": "a calculated one from the Materials Project"}, "ground_state": {"method": "r²SCAN", "program": "our DFT code", "energy_above_hull_meV_per_atom": 0, "magnetic_order": "none"}, "notes_on_the_results": {"notes": ["VASP then ran DD-RSH-CAM on six of the defect's structures and on the perfect cell, with the atoms held. Those are the states that were stable in r²SCAN or might become so, and the hybrid hasn't tested any other charge. The valence-band top is the perfect cell's highest level, moved by r²SCAN's step from its k-point to the true top, and the gap of 3.6 eV is DD-RSH-CAM's by our DFT code. DD-RSH-CAM's share of exact exchange falls from 100% at short range to 18% at long range, which is the inverse of the crystal's electronic permittivity, and is half way between at 0.4 Å.", "As the Fermi level rises through the gap, the defect's charge goes from +1 to −1. (+1/−1) lies 2.05 eV above the valence-band top and 1.52 eV below the conduction-band bottom. It takes more than one electron at once (negative U), and there the charge 0 lies 0.68 eV higher.", "Counting from the valence-band top, the study from r²SCAN's energies, in HSE06's gap of 3.1 eV, has (+1/−1) at 1.62 eV. That puts (+1/−1) 1.44 eV below HSE06's conduction-band bottom.", "At a charge of +1, it has 1 Se at 1.51 Å. At a charge of −1, it has 1 Si at 1.48 Å, and one Si atom has moved 0.8 Å towards it."]}, "run_times": {"this_property": ["Our DFT code, r²SCAN DFPT permittivity and Born charges with their ground state (28 atoms, 24 k-points, further k-points of its own for the field's response): 80 s on 16 vCPUs (AMD EPYC).", "Our DFT code, RPA@r²SCAN dielectric matrix at one q-point with its ground state (28 atoms, 2 k-points, 2,739 empty bands, 100 eV screening cutoff): 2.8 min on 16 vCPUs (AMD EPYC).", "Our DFT code, DD-RSH-CAM single point (28 atoms, 18 k-points): 2.8 min on 32 vCPUs (AMD EPYC).", "Our DFT code, r²SCAN single point (28 atoms, 18 k-points): 23 s on 4 vCPUs (AMD EPYC).", "Our DFT code, HSE06 single point (28 atoms, 18 k-points): 1.9 min on 32 vCPUs (AMD EPYC).", "Our DFT code, r²SCAN single point with band energies (28 atoms, 32 k-points, bands at 4 k-points): 14 s on 16 vCPUs (AMD EPYC).", "Our DFT code, r²SCAN DFPT Γ-point phonons, permittivity and Born charges with their ground state (28 atoms, 24 k-points, further k-points of its own for the field's response): 3.7 min on 16 vCPUs (AMD EPYC).", "pydefect, finite-size charge corrections, 30 runs: 1 to 4 s each on 4 vCPUs, summing to 71 s.", "Its runs, timed or not, include those on the perfect crystal, and the semilocal search for the defect's structures."]}}